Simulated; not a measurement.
{"series": "Exchange of X in ZnX2 with H2O, in the gas", "what_changes": "the ligand X", "about": "These values are gathered from the members' own records, and the series may have further members that aren't given here. A pair of members is compared in the methods that have both. The methods disagree on it if two put it in opposite orders, each by more than any stated margin, and it's otherwise too close to tell if one is within that margin. Signs are counted likewise. A percentage is null where the mean size is within the margin. Agreement between methods doesn't show that they're right.", "quantities": [{"quantity": "the reaction's enthalpy at 298 K, in kJ/mol", "methods_and_checks": ["Single points, in Gaussian bases, on PBE0-D3(BJ) structures, with shared vibrational and spin–orbit terms. CCSD(T) is in a triple-zeta basis, with MP2's correction to quadruple zeta. A member may never have been made. The check that follows covers only the members that are marked as within it. On 30 measured exchange enthalpies (nearly all the mean, per ligand, of replacing all of a centre's halides, methyls or hydrides with HF or water), ωB97M-V is off by a mean of 5 kJ/mol (11%), and passes the marks that were set beforehand."], "members": [{"member": "ZnCp2 (X = Cp)", "ωB97M-V": 11.4, "PBE0-D3(BJ)": 19.0, "r²SCAN-D4": 15.9, "ωB97M(2)": 13.5, "CCSD(T)": 15.9}, {"member": "ZnH2 (X = H)", "ωB97M-V": -34.2, "PBE0-D3(BJ)": -32.1, "r²SCAN-D4": -44.5, "ωB97M(2)": -39.7, "CCSD(T)": -41.7}, {"member": "ZnMe2 (X = Me)", "ωB97M-V": -62.3, "PBE0-D3(BJ)": -59.8, "r²SCAN-D4": -68.7, "ωB97M(2)": -65.1, "CCSD(T)": -61.3}, {"member": "ZnEt2 (X = Et)", "ωB97M-V": -75.8, "PBE0-D3(BJ)": -72.8, "r²SCAN-D4": -81.2, "ωB97M(2)": -77.7, "CCSD(T)": -71.9}, {"member": "Zn(iPr)2 (X = iPr, isopropyl)", "ωB97M-V": -84.5, "PBE0-D3(BJ)": -80.8, "r²SCAN-D4": -88.8, "ωB97M(2)": -85.5, "CCSD(T)": -78.0}, {"member": "ZnF2 (X = F)", "ωB97M-V": 25.1, "PBE0-D3(BJ)": 23.3, "r²SCAN-D4": 24.4, "ωB97M(2)": 22.5, "CCSD(T)": 19.6}, {"member": "ZnCl2 (X = Cl)", "ωB97M-V": 86.6, "PBE0-D3(BJ)": 89.6, "r²SCAN-D4": 83.6, "ωB97M(2)": 82.6, "CCSD(T)": 82.2}, {"member": "ZnBr2 (X = Br)", "ωB97M-V": 102.0, "PBE0-D3(BJ)": 106.7, "r²SCAN-D4": 98.5, "ωB97M(2)": 102.2, "CCSD(T)": 99.8}, {"member": "ZnI2 (X = I)", "ωB97M-V": 110.1, "PBE0-D3(BJ)": 116.9, "r²SCAN-D4": 107.1, "ωB97M(2)": 111.7, "CCSD(T)": 107.7}, {"member": "Zn(NMe2)2 (X = NMe2, dimethylamido)", "ωB97M-V": -26.8, "PBE0-D3(BJ)": -24.5, "r²SCAN-D4": -26.7, "ωB97M(2)": -24.7, "CCSD(T)": -18.5}, {"member": "Zn(NEtMe)2 (X = NEtMe, ethylmethylamido)", "ωB97M-V": -22.0, "PBE0-D3(BJ)": -19.8, "r²SCAN-D4": -21.4, "ωB97M(2)": -20.1, "CCSD(T)": -12.6}, {"member": "Zn(NEt2)2 (X = NEt2, diethylamido)", "ωB97M-V": -16.5, "PBE0-D3(BJ)": -14.9, "r²SCAN-D4": -16.2, "ωB97M(2)": -15.2, "CCSD(T)": -6.7}, {"member": "Zn(OMe)2 (X = OMe, methoxo)", "ωB97M-V": -7.9, "PBE0-D3(BJ)": -7.0, "r²SCAN-D4": -6.6, "ωB97M(2)": -6.8, "CCSD(T)": -4.1}, {"member": "Zn(OEt)2 (X = OEt, ethoxo)", "ωB97M-V": -2.8, "PBE0-D3(BJ)": -1.5, "r²SCAN-D4": -0.6, "ωB97M(2)": -1.6, "CCSD(T)": 2.6}, {"member": "Zn(OiPr)2 (X = OiPr, isopropoxo)", "ωB97M-V": 0.3, "PBE0-D3(BJ)": 1.5, "r²SCAN-D4": 2.6, "ωB97M(2)": 2.3, "CCSD(T)": 7.7}, {"member": "Zn(OtBu)2 (X = OtBu, tert-butoxo)", "ωB97M-V": 0.6, "PBE0-D3(BJ)": 1.3, "r²SCAN-D4": 2.4, "ωB97M(2)": 3.3, "CCSD(T)": 9.1}, {"member": "Zn(acac)2 (X = acac, acetylacetonato)", "ωB97M-V": 94.3, "PBE0-D3(BJ)": 90.5, "r²SCAN-D4": 92.7, "ωB97M(2)": 97.1, "CCSD(T)": 106.4}, {"member": "Zn(hfac)2 (X = hfac, hexafluoroacetylacetonato)", "ωB97M-V": 109.1, "PBE0-D3(BJ)": 107.2, "r²SCAN-D4": 110.5, "ωB97M(2)": 112.0}, {"member": "Zn(Me-amd)2 (X = Me-amd, N,N'-dimethylacetamidinato)", "ωB97M-V": 35.3, "PBE0-D3(BJ)": 38.3, "r²SCAN-D4": 37.4, "ωB97M(2)": 38.8, "CCSD(T)": 47.8}, {"member": "Zn(iPr-amd)2 (X = iPr-amd, N,N'-diisopropylacetamidinato)", "ωB97M-V": 49.3, "PBE0-D3(BJ)": 50.7, "r²SCAN-D4": 48.9, "ωB97M(2)": 53.0}, {"member": "Zn(dmap)2 (X = dmap, 1-dimethylamino-2-propoxo)", "ωB97M-V": 48.8, "PBE0-D3(BJ)": 46.0, "r²SCAN-D4": 48.5, "ωB97M(2)": 51.5, "CCSD(T)": 62.0}], "agreement": {"margin": 4.0, "all methods": {"on_each_member's_sign": {"agree": 18, "disagree": 0, "too_close_to_tell": 3}, "on_each_pair's_order": {"agree": 199, "disagree": 1, "too_close_to_tell": 10}}, "PBE0-D3(BJ) against ωB97M-V": {"on_each_member's_sign": {"agree": 18, "disagree": 0, "too_close_to_tell": 3}, "on_each_pair's_order": {"agree": 203, "disagree": 0, "too_close_to_tell": 7}, "mean_difference": 1.8, "mean_absolute_difference_as_percent_of_the_mean_size": 5.8, "mean_absolute_difference_in_changes_between_members_as_percent_of_their_mean_size": 4.5}, "r²SCAN-D4 against ωB97M-V": {"on_each_member's_sign": {"agree": 18, "disagree": 0, "too_close_to_tell": 3}, "on_each_pair's_order": {"agree": 205, "disagree": 0, "too_close_to_tell": 5}, "mean_difference": -1.06, "mean_absolute_difference_as_percent_of_the_mean_size": 5.5, "mean_absolute_difference_in_changes_between_members_as_percent_of_their_mean_size": 5.6}, "ωB97M(2) against ωB97M-V": {"on_each_member's_sign": {"agree": 18, "disagree": 0, "too_close_to_tell": 3}, "on_each_pair's_order": {"agree": 205, "disagree": 0, "too_close_to_tell": 5}, "mean_difference": 0.667, "mean_absolute_difference_as_percent_of_the_mean_size": 4.9, "mean_absolute_difference_in_changes_between_members_as_percent_of_their_mean_size": 4.1}, "CCSD(T) against ωB97M-V": {"on_each_member's_sign": {"agree": 16, "disagree": 0, "too_close_to_tell": 3}, "on_each_pair's_order": {"agree": 164, "disagree": 1, "too_close_to_tell": 6}, "mean_difference": 4.44, "mean_absolute_difference_as_percent_of_the_mean_size": 15.1, "mean_absolute_difference_in_changes_between_members_as_percent_of_their_mean_size": 10.9}}}, {"quantity": "the saddle point's enthalpy over the separate reactants at 298 K, in kJ/mol", "methods_and_checks": ["Single points, in Gaussian bases, on PBE0-D3(BJ) structures, with shared vibrational and spin–orbit terms. CCSD(T) is in a triple-zeta basis, with MP2's correction to quadruple zeta. A member may never have been made. The check that follows covers only the members that are marked as within it. A check on 9 measured activation energies (of β-hydride elimination from alkyls of B, Al and Ga, and of the decay of SiH4, Si2H6 and GeH4) missed its marks, as only 5 gave a saddle in PBE0. With ωB97M-V added for such saddles, 9 of the same cases give one, and ωB97M-V is off by a mean of 10 kJ/mol (6.3%), and most on Si2H6, whose saddle lies under its products. Its changes between like molecules are 83% off, and too few are clear for a verdict. Any complex of the two reactants isn't calculated here. Where a Lewis acid meets a base such as NH3 or H2O, the barrier from their complex can be higher by 100 kJ/mol or more."], "members": [{"member": "ZnCp2 (X = Cp)", "ωB97M-V": 23.6, "PBE0-D3(BJ)": 10.6, "r²SCAN-D4": -3.2, "ωB97M(2)": 26.5, "CCSD(T)": 35.8}, {"member": "ZnH2 (X = H)", "ωB97M-V": 70.6, "PBE0-D3(BJ)": 60.9, "r²SCAN-D4": 50.5, "ωB97M(2)": 70.0, "CCSD(T)": 65.0}, {"member": "ZnMe2 (X = Me)", "ωB97M-V": 80.1, "PBE0-D3(BJ)": 71.3, "r²SCAN-D4": 63.0, "ωB97M(2)": 82.6, "CCSD(T)": 78.1}, {"member": "ZnEt2 (X = Et)", "ωB97M-V": 74.2, "PBE0-D3(BJ)": 65.6, "r²SCAN-D4": 57.5, "ωB97M(2)": 77.1, "CCSD(T)": 73.3}, {"member": "Zn(iPr)2 (X = iPr, isopropyl)", "ωB97M-V": 75.0, "PBE0-D3(BJ)": 67.4, "r²SCAN-D4": 59.4, "ωB97M(2)": 78.2, "CCSD(T)": 73.8}, {"member": "ZnF2 (X = F)", "note": "The saddle lies below the separate reactants, which first bind to each other. In enthalpy the saddle lies below the separate products, so parting those takes more than this barrier.", "ωB97M-V": -13.5, "PBE0-D3(BJ)": -18.2, "r²SCAN-D4": -23.2, "ωB97M(2)": -12.0, "CCSD(T)": -21.4}, {"member": "ZnCl2 (X = Cl)", "note": "PBE0-D3(BJ) gave no saddle here that could be followed down to both sides, so for this barrier the structures and vibrations of the saddle and the reactants are ωB97M-V's. In enthalpy the saddle lies below the separate products, so parting those takes more than this barrier.", "ωB97M-V": 56.0, "PBE0-D3(BJ)": 51.8, "r²SCAN-D4": 42.4, "ωB97M(2)": 54.8, "CCSD(T)": 50.5}, {"member": "ZnBr2 (X = Br)", "note": "PBE0-D3(BJ) gave no saddle here that could be followed down to both sides, so for this barrier the structures and vibrations of the saddle and the reactants are ωB97M-V's. In enthalpy the saddle lies below the separate products, so parting those takes more than this barrier.", "ωB97M-V": 73.2, "PBE0-D3(BJ)": 70.5, "r²SCAN-D4": 60.3, "ωB97M(2)": 74.1, "CCSD(T)": 68.7}, {"member": "ZnI2 (X = I)", "note": "PBE0-D3(BJ) gave no saddle here that could be followed down to both sides, so for this barrier the structures and vibrations of the saddle and the reactants are ωB97M-V's. In enthalpy the saddle lies below the separate products, so parting those takes more than this barrier.", "ωB97M-V": 88.6, "PBE0-D3(BJ)": 85.3, "r²SCAN-D4": 74.4, "ωB97M(2)": 90.0, "CCSD(T)": 84.0}, {"member": "Zn(NMe2)2 (X = NMe2, dimethylamido)", "note": "The saddle lies below the separate reactants, which first bind to each other.", "ωB97M-V": -25.3, "PBE0-D3(BJ)": -31.9, "r²SCAN-D4": -37.8, "ωB97M(2)": -24.5, "CCSD(T)": -29.6}, {"member": "Zn(NEtMe)2 (X = NEtMe, ethylmethylamido)", "note": "The saddle lies below the separate reactants, which first bind to each other. In enthalpy the saddle lies below the separate products, so parting those takes more than this barrier.", "ωB97M-V": -26.2, "PBE0-D3(BJ)": -32.4, "r²SCAN-D4": -37.9, "ωB97M(2)": -25.3, "CCSD(T)": -30.4}, {"member": "Zn(NEt2)2 (X = NEt2, diethylamido)", "note": "The saddle lies below the separate reactants, which first bind to each other. In enthalpy the saddle lies below the separate products, so parting those takes more than this barrier.", "ωB97M-V": -21.2, "PBE0-D3(BJ)": -26.4, "r²SCAN-D4": -31.3, "ωB97M(2)": -19.7, "CCSD(T)": -25.3}, {"member": "Zn(OMe)2 (X = OMe, methoxo)", "note": "The saddle lies below the separate reactants, which first bind to each other. In enthalpy the saddle lies below the separate products, so parting those takes more than this barrier.", "ωB97M-V": -23.7, "PBE0-D3(BJ)": -28.4, "r²SCAN-D4": -31.9, "ωB97M(2)": -21.4, "CCSD(T)": -29.0}, {"member": "Zn(OEt)2 (X = OEt, ethoxo)", "note": "The saddle lies below the separate reactants, which first bind to each other. In enthalpy the saddle lies below the separate products, so parting those takes more than this barrier.", "ωB97M-V": -23.4, "PBE0-D3(BJ)": -27.7, "r²SCAN-D4": -30.9, "ωB97M(2)": -20.8, "CCSD(T)": -28.6}, {"member": "Zn(OiPr)2 (X = OiPr, isopropoxo)", "note": "The saddle lies below the separate reactants, which first bind to each other. In enthalpy the saddle lies below the separate products, so parting those takes more than this barrier.", "ωB97M-V": -23.1, "PBE0-D3(BJ)": -27.0, "r²SCAN-D4": -29.6, "ωB97M(2)": -19.5, "CCSD(T)": -26.4}, {"member": "Zn(OtBu)2 (X = OtBu, tert-butoxo)", "note": "The saddle lies below the separate reactants, which first bind to each other. In enthalpy the saddle lies below the separate products, so parting those takes more than this barrier.", "ωB97M-V": -24.1, "PBE0-D3(BJ)": -28.0, "r²SCAN-D4": -30.7, "ωB97M(2)": -20.2, "CCSD(T)": -26.6}, {"member": "Zn(dmap)2 (X = dmap, 1-dimethylamino-2-propoxo)", "note": "The saddle lies below the separate reactants, which first bind to each other. In enthalpy the saddle lies below the separate products, so parting those takes more than this barrier.", "ωB97M-V": -29.3, "PBE0-D3(BJ)": -30.2, "r²SCAN-D4": -36.9, "ωB97M(2)": -25.2, "CCSD(T)": -32.8}], "agreement": {"margin": 4.0, "all methods": {"on_each_member's_sign": {"agree": 16, "disagree": 0, "too_close_to_tell": 1}, "on_each_pair's_order": {"agree": 102, "disagree": 1, "too_close_to_tell": 33}}, "PBE0-D3(BJ) against ωB97M-V": {"on_each_member's_sign": {"agree": 17, "disagree": 0}, "on_each_pair's_order": {"agree": 103, "disagree": 0, "too_close_to_tell": 33}, "mean_difference": -5.78, "mean_absolute_difference_as_percent_of_the_mean_size": 13.1, "mean_absolute_difference_in_changes_between_members_as_percent_of_their_mean_size": 6.3}, "r²SCAN-D4 against ωB97M-V": {"on_each_member's_sign": {"agree": 16, "disagree": 0, "too_close_to_tell": 1}, "on_each_pair's_order": {"agree": 108, "disagree": 0, "too_close_to_tell": 28}, "mean_difference": -12.8, "mean_absolute_difference_as_percent_of_the_mean_size": 28.9, "mean_absolute_difference_in_changes_between_members_as_percent_of_their_mean_size": 11.3}, "ωB97M(2) against ωB97M-V": {"on_each_member's_sign": {"agree": 17, "disagree": 0}, "on_each_pair's_order": {"agree": 109, "disagree": 0, "too_close_to_tell": 27}, "mean_difference": 1.95, "mean_absolute_difference_as_percent_of_the_mean_size": 4.9, "mean_absolute_difference_in_changes_between_members_as_percent_of_their_mean_size": 3.2}, "CCSD(T) against ωB97M-V": {"on_each_member's_sign": {"agree": 17, "disagree": 0}, "on_each_pair's_order": {"agree": 108, "disagree": 0, "too_close_to_tell": 28}, "mean_difference": -3.08, "mean_absolute_difference_as_percent_of_the_mean_size": 10.2, "mean_absolute_difference_in_changes_between_members_as_percent_of_their_mean_size": 6.9}}}]}